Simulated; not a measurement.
{"formula": "La2ZnGa", "space_group": "P4/mmm", "property": "orbital make-up of the electronic states", "method": {"name": "r²SCAN, with Löwdin's projections of the states", "program": "our DFT code", "known_error": "In our tests on 61 crystals, our DFT code and VASP agreed within 0.05 eV on a centre and 1 point on a share nine times in ten, but another choice of orbitals often changes a share by 10 to 60% of itself, and typically moves a centre by 0.1 eV, or by 0.3 for an early metal's d and 0.7 for a metal's p."}, "notes": ["Our DFT code projects the states on free atoms' orbitals, made orthogonal by Löwdin's method, and our own script averages over energy, so counts and shares are approximate.", "A shell's centre is the mean energy of the middle 80% of its filled states, over all its element's atoms, and its marks are the means around their 10% and 90% points. Its count includes its share of the bonds, so a formally empty shell has one too.", "In our tests against measurement (in arXiv:1505.05245 and arXiv:2007.11150), r²SCAN put the d states of Zn and Cd 1.6 to 3.2 eV too high.", "Energies are from the Fermi level, and states are counted down to −12 eV, or −17 for La 5d, Zn 3d, Ga 4s and Ga 4p. A shell may have gaps between its marks, so its centre is a mean and needn't be a level. Weight in a distant band can pull a mark far out, and the centre too.", "Densities of states are of both spins, and are converged to about 5%, except beside narrow peaks and in dips. Those at the Fermi level are averaged over about 0.1 eV, so beside a steep edge they take in its tail.", "The rest of the states lies in shells that aren't named, such as most elements' outer s, or in no orbital, as between the atoms. Most metals' empty p shells aren't projected on, so their neighbours' counts and shares take in part of that weight.", "The d shell of La is wide enough to take in part of the neighbours' states, so its weight in the filled states and at the Fermi level can be too high.", "The f shell of La is empty in the free atom, so its count is mixed in from other states, and its weight in the filled states and at the Fermi level depends much on the projection."], "caution": "The crystal's structure or ground state is in some doubt; see the notes after the results.", "values": {"filled_shells": {"La 5d": {"electrons_per_atom": 2.4, "centre_eV": -1.63, "lower_mark_eV": -5.1, "upper_mark_eV": -0.2}, "La 4f": {"electrons_per_atom": 0.2, "centre_eV": -0.89, "lower_mark_eV": -3.6, "upper_mark_eV": -0.1}, "Zn 3d": {"electrons_per_atom": 9.9, "centre_eV": -7.17, "lower_mark_eV": -7.2, "upper_mark_eV": -7.1}, "Ga 4s": {"electrons_per_atom": 1.2, "centre_eV": -5.79, "lower_mark_eV": -6.5, "upper_mark_eV": -4.2}, "Ga 4p": {"electrons_per_atom": 2.1, "centre_eV": -1.29, "lower_mark_eV": -3.1, "upper_mark_eV": -0.2}}, "states_at_the_fermi_level_per_eV_per_atom": 1.15, "mean_states_per_eV_per_atom_in_ranges_from_the_fermi_level": {"−1.5 to 0 eV": 0.85, "−0.3 to 0 eV": 1.12, "0 to 0.3 eV": 0.77, "0 to 1.5 eV": 0.98}, "shares_at_the_fermi_level_percent": {"La 5d": 61, "Ga 4p": 20, "La 4f": 7, "Ga 4s": 1, "the rest": 11}, "states_at_the_fermi_level_per_eV_per_atom_of_its_element": {"La 5d": 1.4, "La 4f": 0.16, "Zn 3d": 0.019, "Ga 4s": 0.036, "Ga 4p": 0.93}}, "structure": {"cell": {"a": 5.325, "c": 3.769}, "sites": [["La", "2e", 0, 0.5, 0.5], ["Zn", "1a", 0, 0, 0], ["Ga", "1c", 0.5, 0.5, 0]], "relaxed_in": "r²SCAN", "starting_structure": "a calculated one from the Alexandria database"}, "ground_state": {"method": "r²SCAN", "program": "our DFT code", "energy_above_hull_meV_per_atom": 37, "magnetic_order": "none"}, "notes_on_the_results": {"notes": ["Within 1.5 eV of the Fermi level the density of states, per eV and atom and averaged over about 0.1 eV, is highest (2.09) at +1.15 eV. Within 1.5 eV of the Fermi level it is lowest (0.21) at +0.55 eV.", "The remaining notes are on the crystal's structure and ground state.", "Another structure of this formula, one from the Materials Project in space group Fm-3m, lies 12 meV per atom below the crystal."]}, "run_times": {"this_property": ["Our DFT code, r²SCAN single point with density of states (4 atoms, 490 k-points, 2,873-point k-mesh for the density of states): 24 s on 4 vCPUs (AMD EPYC)."]}}